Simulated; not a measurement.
{"material": "amorphous Ge₄₄Sb₂₅Te₁₈Se₁₃", "family": "selector and phase-change alloys", "design": {"base": "Ge", "second": "Te", "second_percent": 18, "third": "Se", "third_percent": 13, "fourth": "Sb", "fourth_percent": 25}, "nominal_atomic_percent": {"Ge": 44.0, "Sb": 25.0, "Se": 13.0, "Te": 18.0}, "method": "One cell of this glass, which learned potentials quenched from the melt and DFT then relaxed. One cell's values scatter about the glass's. The melts were cooled under a load, which was chosen to bring six trial glasses near their measured densities. So fast a quench leaves more disorder than a real glass has, and the composition may really crystallise or unmix. VASP then calculated the cells in r²SCAN+rVV10 at one k-point, without spin. A cell counts as relaxed if no force is over 0.15 eV/Å. A learned potential proposes how the ions follow a strain or a field, and directions in which it slides are pinned. That can leave one cell's modulus a fifth too high. The moduli are Voigt's averages, an upper bound. Neighbours are counted within 0.4 Å of the sum of their covalent radii but not across four-membered rings, and their means are over the atoms. The mean bond length averages each kind of bond's median. The formation energy is from the elements' crystals and molecules, whose runs had their own cutoff and k-meshes, with no correction. The electrons' responses are plain r²SCAN's. The spectrum is of independent electrons on a finer mesh, with the empty bands raised by HSE06's shift. Tauc's line is fitted where α is 100,000 to 400,000 per cm. The index is at 1550 nm, from that spectrum alone. The index leaves out the defects' absorption, below the Tauc gap or under 0.25 eV in r²SCAN. A nearly gapless cell's index can be a fifth from the others'.", "check_against_measurements": {"summary": "Against measurements on chalcogenide films and glasses, this method's mean error, and its root-mean-square error in a change, were: density 3% low and 4% (32 cases, and 1 with no value); Young's modulus 14% low and 20% (32 cases); index 7% high and 11% (18 cases); dielectric constant κ 4% high and 24% (8 cases, and 2 with no value); Tauc gap 22% low and 29% (27 cases). Over amorphous materials of all sorts, they were 1% high and 2% for 50 bond lengths, and 1% high and 13% for 53 coordination numbers. Between like materials the Tauc gap did no better than predicting no change. There were too few cases to judge dielectric constant κ. No formation energy or thermal conductivity was compared.", "properties": {"density": {"bar": "met", "least_change_taken_as_resolved": "10%"}, "Young's modulus": {"bar": "missed, with an error in a change of 20%, against a bar of 13% and 44% for predicting no change", "least_change_taken_as_resolved": "22%"}, "refractive index": {"bar": "missed, with an error in a change of 11%, against a bar of 3.5% and 22% for predicting no change", "least_change_taken_as_resolved": "13%"}, "mean bond length": {"bar": "missed, with an error in a change of 2.7% among films, against a bar of 2% and 22% for predicting no change", "least_change_taken_as_resolved": "4%"}, "mean coordination number": {"bar": "missed, with an error in a change of 13% (15% among films), against a bar of 10% and 69% for predicting no change", "least_change_taken_as_resolved": "17%"}}, "failed": {"Tauc gap, between like materials": "an error in a change of 29%, against a bar of 9% and 24% for predicting no change"}}, "atoms_in_the_cell": {"Ge": 43, "Sb": 24, "Se": 13, "Te": 18}, "density_g_per_cm3": 5.486, "youngs_modulus_gpa": 36.995, "mean_coordination": 3.184, "mean_bond_length_angstrom": 2.644, "formation_energy_ev_per_atom": 0.063, "bulk_modulus_gpa": 24.958, "shear_modulus_gpa": 14.763, "failures": [], "structure_from_the_learned_potential": {"cubic_cell_side_angstrom": 14.132, "positions_angstrom": {"Ge": [[13.366, 1.183, 13.144], [9.996, 11.6, 3.08], [13.035, 5.143, 12.287], [4.721, 13.063, 9.535], [2.424, 13.88, 10.255], [13.838, 7.531, 4.757], [3.806, 7.098, 9.439], [10.278, 13.946, 3.996], [2.394, 13.873, 5.445], [13.112, 0.718, 8.231], [2.003, 3.434, 11.146], [3.146, 5.949, 0.871], [1.652, 4.384, 6.822], [12.277, 2.621, 9.587], [7.774, 0.082, 4.529], [2.015, 9.67, 6.981], [7.908, 10.455, 11.701], [6.783, 0.296, 10.13], [10.087, 10.253, 10.527], [5.642, 5.15, 7.072], [1.237, 12.015, 6.715], [7.629, 1.811, 13.783], [1.503, 7.831, 1.276], [5.97, 0.574, 1.046], [5.942, 2.735, 6.344], [8.254, 9.946, 14.053], [9.497, 3.327, 2.522], [13.21, 7.388, 0.899], [9.847, 11.628, 0.657], [3.342, 2.358, 13.028], [1.82, 5.739, 10.231], [11.97, 8.756, 13.381], [4.884, 10.547, 9.136], [11.339, 12.361, 10.161], [0.558, 13.036, 8.875], [7.385, 12.858, 11.927], [7.59, 4.616, 10.469], [11.147, 4.555, 8.355], [13.118, 1.913, 1.593], [13.77, 2.969, 11.484], [11.437, 0.021, 11.936], [12.724, 13.799, 4.563], [6.14, 12.08, 5.497]], "Sb": [[12.894, 11.502, 5.903], [13.502, 8.226, 7.317], [7.857, 10.082, 3.993], [6.746, 6.782, 1.467], [8.363, 0.911, 7.992], [5.171, 6.09, 13.201], [12.114, 8.458, 10.719], [5.028, 2.977, 2.207], [7.631, 7.188, 4.616], [11.759, 7.88, 3.064], [13.884, 1.678, 5.863], [7.333, 2.709, 3.957], [1.41, 11.25, 2.888], [10.959, 13.379, 7.693], [6.379, 8.659, 10.389], [12.46, 10.613, 2.817], [6.21, 9.648, 1.583], [6.274, 2.47, 11.604], [10.805, 8.716, 6.185], [12.372, 11.262, 14.052], [9.297, 13.845, 13.469], [8.933, 9.442, 8.286], [9.861, 5.984, 5.901], [11.55, 4.663, 3.805]], "Se": [[10.399, 1.876, 10.881], [8.656, 3.856, 0.317], [0.072, 5.62, 8.436], [5.302, 4.73, 9.422], [12.51, 5.146, 0.477], [13.846, 13.805, 2.426], [7.135, 7.044, 7.217], [0.663, 6.794, 12.065], [10.59, 1.189, 1.94], [8.688, 3.611, 8.435], [7.282, 13.166, 2.346], [5.412, 13.103, 13.36], [13.532, 11.436, 10.246]], "Te": [[7.723, 11.924, 7.809], [1.941, 3.608, 0.903], [3.736, 2.572, 4.687], [3.36, 6.52, 6.776], [1.949, 10.204, 0.261], [4.561, 6.056, 3.104], [4.759, 9.901, 6.588], [10.824, 5.914, 10.993], [3.794, 12.674, 3.491], [9.644, 7.775, 0.046], [1.691, 0.049, 12.88], [4.535, 8.74, 12.599], [4.599, 13.938, 7.041], [2.391, 9.641, 9.637], [11.196, 2.725, 5.839], [2.664, 2.051, 9.063], [2.002, 8.561, 3.84], [0.536, 5.079, 4.445]]}}, "structure_relaxed_by_dft": {"cubic_cell_side_angstrom": 14.154, "positions_angstrom": {"Ge": [[13.375, 1.197, 13.144], [10.104, 11.67, 3.172], [13.01, 5.155, 12.281], [4.73, 13.135, 9.598], [2.409, 13.967, 10.218], [13.812, 7.493, 4.764], [3.81, 7.102, 9.56], [10.365, 14.03, 4.097], [2.343, 13.823, 5.565], [13.115, 0.696, 8.194], [1.976, 3.451, 11.037], [3.111, 5.964, 0.862], [1.691, 4.485, 6.759], [12.308, 2.609, 9.554], [7.798, 0.039, 4.523], [1.976, 9.555, 7.12], [7.993, 10.505, 11.744], [6.871, 0.336, 10.19], [10.15, 10.311, 10.536], [5.584, 5.108, 7.005], [1.273, 11.887, 6.712], [7.613, 1.845, 13.863], [1.493, 7.851, 1.354], [5.897, 0.518, 1.016], [5.821, 2.598, 6.353], [8.346, 10.023, 14.127], [9.489, 3.338, 2.535], [13.202, 7.411, 0.924], [9.951, 11.7, 0.731], [3.362, 2.38, 12.954], [1.756, 5.778, 10.19], [12.001, 8.813, 13.418], [4.94, 10.613, 9.168], [11.384, 12.419, 10.145], [0.591, 13.059, 8.805], [7.447, 12.897, 11.978], [7.615, 4.64, 10.366], [11.124, 4.524, 8.294], [13.175, 1.903, 1.546], [13.766, 2.982, 11.471], [11.428, 0.041, 11.956], [12.854, 13.8, 4.551], [6.246, 12.045, 5.518]], "Sb": [[12.915, 11.467, 5.892], [13.519, 8.186, 7.374], [7.886, 10.22, 3.961], [6.716, 6.915, 1.583], [8.378, 0.854, 8.0], [5.204, 6.17, 13.307], [12.159, 8.512, 10.761], [5.044, 2.975, 2.192], [7.512, 7.365, 4.645], [11.699, 7.918, 3.079], [13.997, 1.671, 5.876], [7.333, 2.661, 3.989], [1.447, 11.28, 3.025], [10.944, 13.387, 7.659], [6.42, 8.734, 10.484], [12.551, 10.607, 2.84], [6.204, 9.801, 1.558], [6.356, 2.547, 11.62], [10.749, 8.478, 6.194], [12.446, 11.318, 14.044], [9.312, 13.923, 13.561], [9.001, 9.227, 8.387], [9.604, 5.83, 5.811], [11.472, 4.715, 3.788]], "Se": [[10.428, 1.954, 10.919], [8.734, 3.876, 0.305], [14.126, 5.658, 8.305], [5.302, 4.663, 9.372], [12.495, 5.164, 0.454], [13.974, 13.853, 2.402], [7.123, 6.986, 7.271], [0.656, 6.772, 12.082], [10.645, 1.223, 2.0], [8.645, 3.516, 8.355], [7.344, 13.203, 2.292], [5.38, 13.093, 13.312], [13.586, 11.47, 10.18]], "Te": [[7.8, 11.731, 7.816], [1.977, 3.589, 0.864], [3.669, 2.53, 4.615], [3.375, 6.636, 6.878], [1.991, 10.243, 0.382], [4.546, 5.956, 3.131], [4.743, 9.931, 6.62], [10.796, 6.01, 10.974], [3.802, 12.754, 3.552], [9.682, 7.792, 0.074], [1.69, 0.062, 12.867], [4.586, 8.826, 12.676], [4.58, 13.934, 7.092], [2.445, 9.638, 9.757], [11.274, 2.752, 5.843], [2.534, 2.089, 8.894], [1.973, 8.569, 3.931], [0.573, 5.083, 4.345]]}}, "run_times": ["melt and quench on a learned NEP in LAMMPS, and an anneal on PET-MAD-S 1.6, 6 runs (98 to 102 atoms): 977 to 1,132 s each on 4 vCPUs (AMD EPYC).", "r²SCAN+rVV10 relaxation in VASP, 6 runs (98 to 102 atoms): 616 to 1,144 s each on 16 vCPUs (AMD EPYC).", "r²SCAN response to a field in VASP, 3 runs (98 to 102 atoms): 2,764 to 6,474 s each on 16 vCPUs (AMD EPYC).", "r²SCAN+rVV10 force constants in VASP, 3 runs (98 to 102 atoms): 545 to 616 s each on 16 vCPUs (AMD EPYC).", "r²SCAN+rVV10 elastic constants in VASP, 6 runs (98 to 102 atoms): 900 to 1,758 s each on 16 vCPUs (AMD EPYC).", "HSE06 levels in VASP, 4 runs (98 to 102 atoms): 152 to 302 s each on 16 vCPUs (AMD EPYC, Intel Xeon).", "r²SCAN optical spectrum in VASP, 4 runs (98 to 102 atoms): 581 to 831 s each on 16 vCPUs (AMD EPYC, Intel Xeon).", "r²SCAN response to a field in VASP, with no result: 105 s on 16 vCPUs (AMD EPYC)."]}